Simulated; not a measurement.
{"subject": "A step of wet etching: the Si–Br bond of SiH₃–Br, attacked in water by F⁻, with 3 further water molecules", "context": "The molecule can be a dissolved product of etching. The etchant is met in ammonium fluoride and buffered HF. Clusters and etchants are crossed systematically, so this needn't be a workable etch, and one step's rate isn't a film's etch rate.", "cluster_smiles": "[SiH3:1][Br:2]", "etchant_smiles": "[F-:3]", "numbered_atoms": "1 is the centre, 2 leaves it, and 3 or an atom like it attacks. Protons on N, O, S and halogens are free to move, so the names are of the starting forms.", "total_charge": -1, "method": {"search": "A learned potential (OrbMol-v2), with a correction for the solvent that we fitted to DFT, searched at random for the complexes, intermediates and saddles, with protons passing directly or by way of the other molecules. It kept only paths on which the named etchant breaks the named bond, though a water may bind the centre too, and which leave the cluster's other bonds whole. So an attack by another of the molecules, on another bond or on a capping group may be faster. Most of that search ran on a quicker network that we taught to copy the potential, which then refined the lowest. All structures are closed shells, so no path by way of radicals, or of the solid's own electrons and holes, was searched.", "structures_and_vibrations": "B3LYP-D4 in PySCF, in a C-PCM continuum of water with SMD's radii (but at least 2 Å for metals), then converged the lowest candidates, followed each saddle downhill to both its ends by relaxations in short steps, and gave the vibrations, by differences of its forces. Its basis is def2-SVP on H to F, and def2-TZVP on heavier atoms without the main groups' f functions, with diffuse functions on N, chalcogens and halogens. Every structure, vibration and energy here is from DFT or beyond. ", "energies": "Final energies are single points by PySCF, in the def2-TZVPD basis with density fitting, in SMD's continuum of water at 25 °C, with SMD18's radii for Br and I and at least 2 Å for each metal. Elements past Kr have def2's scalar-relativistic core potentials, and there is no other relativity, no spin–orbit coupling and no counterpoise correction. The second continuum is C-PCM, with 1.2 times the van der Waals radii (1.32 Å for H, and at least 2.4 Å for metals) and no surface tensions. The values in a vacuum are on the same structures. There most ions with two or more negative charges don't bind their last electrons, which only the basis holds in. CCSD(T) is a composite estimate of its basis limit in a vacuum, with ωB97M-V's solvation energy added: Hartree–Fock in quadruple zeta, MP2's correlation extrapolated from triple and quadruple zeta (both by PySCF), and Psi4's DLPNO-CCSD(T) less its local MP2 in triple zeta, with its normal cut-offs, but for a tight one on pairs and looser ones on triples. The bases are jun-cc-pV(n+d)Z for H, B to F and Al to Cl, cc-pwCVnZ for the d block, and aug-cc-pwCVnZ less its highest diffuse shell for the heavier p block, with core potentials from Cu on. The d block's outer cores and the heavier p block's d shells are correlated, and other cores are frozen. On 14 small reactions of ours, the local approximation was 0.014 eV (0.6% of their mean size) from canonical CCSD(T) on average, and at most 0.04 eV (3%), and bound every complex a little too weakly.", "charges_and_bond_orders": "Charges, Wiberg's bond orders (both in intrinsic atomic orbitals) and frontier levels are ωB97M-V's in SMD. Atoms are numbered by their lines in that point's own structure, and angles are in degrees.", "free_energies": "A free energy adds to each method's energy the zero-point and thermal terms of a rigid rotor and harmonic oscillator, with Grimme's free-rotor entropy for soft modes, at 1 mol/L. Each state is the lowest arrangement that was found for it, with no symmetry number or entropy of conformers, so values are for one bond. Changes of conformer and of hydrogen bonds, the moves of protons away from an intermediate's centre or within the reactants' and products' complexes, and a metal's uptake of water are all taken to be fast.", "barriers_and_rates": "The barrier is the largest rise in free energy along the path, from the separate reactants, their complex, or any intermediate that is reached before that rise's top. B3LYP-D4, with estimated thermal terms, judges which minima off the path are so reached. But where such a minimum seemed deep enough to raise the barrier, and its way in lay within about 30 kJ/mol of that top, ωB97M-V at 25 °C settles it for all methods. Every method's barrier is along the path that is lowest by ωB97M-V, which needn't be its own lowest. Rates are Eyring's, with no tunnelling or recrossing. The continuum is that of pure water at 25 °C at every temperature, which is a rough stand-in for a hot or concentrated bath, and its own entropy is counted in the energy. Bringing molecules together costs a gas's entropy here, so a barrier from the separate reactants probably grows too fast with temperature, by roughly 15 kJ/mol in 100 K, and these rates give no reliable activation energy."}, "known_errors": "These calculations missed their check against measurements, in every method. On 31 measured rates of molecules in water, ωB97M-V's barriers are 13 kJ/mol (17%) off on average, which is over a hundredfold in rate. It orders 49 of 53 clearly different pairs of molecules' rates rightly, but its differences are about as far off as the measured ones are large. Against 19 etch rates of Si, Ge and their compounds, each taken as one site's barrier, it's 27 kJ/mol (30%) off, and orders only 16 of 21 clear pairs rightly, so it doesn't predict selectivities. Its 22 activation energies are 30 kJ/mol (51%) too low on average. No molecule tested an oxidation, fluoride's attack on Si, or any bond of Si or Ge but Si–O, and nothing tested HfO₂, ZrO₂, a low-k film or any III–V compound but AlN. In our own tests, three new searches in place of the one, with an earlier and less thorough way of following them up, moved 102 barriers by 4 kJ/mol (6%) on average, 13 of them by over 10, and by at most 26. Converging and vibrating the structures again in a triple-zeta basis on every atom moved 21 smaller cases' barriers by 1.2 kJ/mol (1.4%) on average, and by at most 4. The forces leave out the grid's response. Adding it, on a finer grid, moved 34 structures' free energies by 0.3 kJ/mol on average (0.4% of a typical barrier), and by at most 3.", "separate_reactants": {"about": "The zero of every level is the cluster alone at 1 mol/L, and the etchant together with its waters at 1 mol/L, each in the continuum.", "cluster": {"centre": "Si1", "centre's_charge": 0.74, "centre's_neighbours": [{"atoms": "Si1–Br2", "group": "Br, which leaves", "length_ang": 2.266, "bond_order": 0.91, "charge": -0.33, "hydrogen_bonds_accepted": 0}, {"atoms": "Si1–H3", "group": "H", "length_ang": 1.477, "bond_order": 0.93, "charge": -0.14, "angle_from_the_leaving_atom": 107}, {"atoms": "Si1–H4", "group": "H", "length_ang": 1.477, "bond_order": 0.93, "charge": -0.14, "angle_from_the_leaving_atom": 107}, {"atoms": "Si1–H5", "group": "H", "length_ang": 1.477, "bond_order": 0.93, "charge": -0.14, "angle_from_the_leaving_atom": 107}], "highest_filled_eV": -10.611, "lowest_empty_eV": 0.806}, "etchant_with_its_waters": {"molecules": "F⁻ + 3 H₂O", "highest_filled_eV": -11.043, "imaginary_modes_counted_as_real_per_cm": ["44i"]}}, "mechanism": "associative: the centre takes a new group, and the bond breaks afterwards", "lowest_path_found": [{"point": "the reactants' complex", "molecules": "SiH₃Br + F⁻ + 3 H₂O", "free_energy_at_25_C_kJ_per_mol": {"ωB97M-V": 30.7, "PBE0-D3(BJ)": 30.7, "r²SCAN-D4": 29.5, "LC-ωPBE-D3(BJ)": 30.8, "CCSD(T)": 32.3, "ωB97M-V in C-PCM": 33.8}, "energy_without_thermal_terms_by_ωB97M-V_kJ_per_mol": -15.3, "centre": "Si1", "centre's_charge": 0.73, "centre's_neighbours": [{"atoms": "Si1–Br2", "group": "Br, which leaves", "length_ang": 2.269, "bond_order": 0.91, "charge": -0.32, "hydrogen_bonds_accepted": 0}, {"atoms": "Si1–H7", "group": "H", "length_ang": 1.479, "bond_order": 0.93, "charge": -0.14, "angle_from_the_leaving_atom": 106}, {"atoms": "Si1–H8", "group": "H", "length_ang": 1.474, "bond_order": 0.94, "charge": -0.14, "angle_from_the_leaving_atom": 107}, {"atoms": "Si1–H9", "group": "H", "length_ang": 1.475, "bond_order": 0.93, "charge": -0.14, "angle_from_the_leaving_atom": 107}], "imaginary_modes_counted_as_real_per_cm": ["59i"]}, {"point": "held point 1", "what": "No lower saddle was found for this part, in which Si1–F3 forms. In its place this is the structure relaxed with Si1–F3 held apart, from which DFT falls to the bonded side when it's let go.", "force_left_on_that_bond_eV_per_ang": 0.12, "free_energy_at_25_C_kJ_per_mol": {"ωB97M-V": 28.8, "PBE0-D3(BJ)": 29.0, "r²SCAN-D4": 27.5, "LC-ωPBE-D3(BJ)": 29.0, "CCSD(T)": 30.3, "ωB97M-V in C-PCM": 32.0}, "energy_without_thermal_terms_by_ωB97M-V_kJ_per_mol": -18.5, "note": "By ωB97M-V, with the thermal terms, it lies under a neighbouring minimum, and so is no barrier from that side.", "centre": "Si1", "centre's_charge": 0.72, "centre's_neighbours": [{"atoms": "Si1–Br2", "group": "Br, which leaves", "length_ang": 2.278, "bond_order": 0.89, "charge": -0.34, "hydrogen_bonds_accepted": 0}, {"atoms": "Si1–F3", "group": "F", "length_ang": 3.276, "bond_order": 0, "charge": -0.69, "hydrogen_bonds_accepted": 3, "angle_from_the_leaving_atom": 179}, {"atoms": "Si1–H7", "group": "H", "length_ang": 1.474, "bond_order": 0.94, "charge": -0.14, "angle_from_the_leaving_atom": 106}, {"atoms": "Si1–H8", "group": "H", "length_ang": 1.475, "bond_order": 0.93, "charge": -0.14, "angle_from_the_leaving_atom": 106}, {"atoms": "Si1–H9", "group": "H", "length_ang": 1.475, "bond_order": 0.93, "charge": -0.14, "angle_from_the_leaving_atom": 106}], "other_imaginary_modes_counted_as_real_per_cm": ["78i"]}, {"point": "intermediate 1", "what": "an adduct", "molecules": "SiH₃BrF⁻ + 3 H₂O", "free_energy_at_25_C_kJ_per_mol": {"ωB97M-V": -38.4, "PBE0-D3(BJ)": -30.8, "r²SCAN-D4": -33.6, "LC-ωPBE-D3(BJ)": -25.3, "CCSD(T)": -36.0, "ωB97M-V in C-PCM": -55.6}, "energy_without_thermal_terms_by_ωB97M-V_kJ_per_mol": -95.8, "centre": "Si1", "centre's_charge": 0.97, "centre's_neighbours": [{"atoms": "Si1–Br2", "group": "Br, which leaves", "length_ang": 2.856, "bond_order": 0.34, "charge": -0.78, "hydrogen_bonds_accepted": 0}, {"atoms": "Si1–F3", "group": "F", "length_ang": 1.713, "bond_order": 0.47, "charge": -0.61, "hydrogen_bonds_accepted": 2, "angle_from_the_leaving_atom": 180}, {"atoms": "Si1–H7", "group": "H", "length_ang": 1.471, "bond_order": 0.92, "charge": -0.17, "angle_from_the_leaving_atom": 82}, {"atoms": "Si1–H8", "group": "H", "length_ang": 1.471, "bond_order": 0.92, "charge": -0.17, "angle_from_the_leaving_atom": 82}, {"atoms": "Si1–H9", "group": "H", "length_ang": 1.472, "bond_order": 0.92, "charge": -0.17, "angle_from_the_leaving_atom": 82}], "imaginary_modes_counted_as_real_per_cm": ["10i"]}, {"point": "held point 2", "what": "No clearly lower saddle was found for this part, in which Si1–Br2 breaks. So B3LYP-D4 held that bond at a series of lengths, and relaxed each structure from its neighbour, starting from an arrangement that the learned potential had searched for. All of that scan lies under a minimum with the bond whole, in another arrangement, so this is that minimum, with the bond held. Any barrier between the two arrangements isn't counted.", "scan's_lengths_ang": [2.87, 2.91, 3.06], "scan's_B3LYP-D4_energies_above_a_minimum_with_the_bond_whole_kJ_per_mol": [-12.7, -13.8, -16.3], "free_energy_at_25_C_kJ_per_mol": {"ωB97M-V": -37.6, "PBE0-D3(BJ)": -30.0, "r²SCAN-D4": -32.8, "LC-ωPBE-D3(BJ)": -24.5, "CCSD(T)": -35.2, "ωB97M-V in C-PCM": -54.8}, "energy_without_thermal_terms_by_ωB97M-V_kJ_per_mol": -95.8, "centre": "Si1", "centre's_charge": 0.97, "centre's_neighbours": [{"atoms": "Si1–Br2", "group": "Br, which leaves", "length_ang": 2.856, "bond_order": 0.34, "charge": -0.78, "hydrogen_bonds_accepted": 0}, {"atoms": "Si1–F3", "group": "F", "length_ang": 1.713, "bond_order": 0.47, "charge": -0.61, "hydrogen_bonds_accepted": 2, "angle_from_the_leaving_atom": 180}, {"atoms": "Si1–H7", "group": "H", "length_ang": 1.471, "bond_order": 0.92, "charge": -0.17, "angle_from_the_leaving_atom": 82}, {"atoms": "Si1–H8", "group": "H", "length_ang": 1.471, "bond_order": 0.92, "charge": -0.17, "angle_from_the_leaving_atom": 82}, {"atoms": "Si1–H9", "group": "H", "length_ang": 1.472, "bond_order": 0.92, "charge": -0.17, "angle_from_the_leaving_atom": 82}], "other_imaginary_modes_counted_as_real_per_cm": ["10i"]}, {"point": "the products' complex", "molecules": "SiH₃F + Br⁻ + 3 H₂O", "free_energy_at_25_C_kJ_per_mol": {"ωB97M-V": -56.2, "PBE0-D3(BJ)": -48.5, "r²SCAN-D4": -52.0, "LC-ωPBE-D3(BJ)": -44.2, "CCSD(T)": -53.6, "ωB97M-V in C-PCM": -70.6}, "energy_without_thermal_terms_by_ωB97M-V_kJ_per_mol": -115.7, "centre": "Si1", "centre's_charge": 1.04, "centre's_neighbours": [{"atoms": "Si1–Br2", "group": "Br, which leaves", "length_ang": 3.237, "bond_order": 0.16, "charge": -0.76, "hydrogen_bonds_accepted": 2}, {"atoms": "Si1–F3", "group": "F", "length_ang": 1.654, "bond_order": 0.56, "charge": -0.62, "hydrogen_bonds_accepted": 0}, {"atoms": "Si1–H7", "group": "H", "length_ang": 1.473, "bond_order": 0.92, "charge": -0.17}, {"atoms": "Si1–H8", "group": "H", "length_ang": 1.473, "bond_order": 0.92, "charge": -0.17}, {"atoms": "Si1–H9", "group": "H", "length_ang": 1.472, "bond_order": 0.92, "charge": -0.18}]}], "barrier": {"at_25_C_kJ_per_mol": {"ωB97M-V": 30.7, "PBE0-D3(BJ)": 30.7, "r²SCAN-D4": 29.5, "LC-ωPBE-D3(BJ)": 30.8, "CCSD(T)": 32.3, "ωB97M-V in C-PCM": 33.8}, "range_over_the_methods_kJ_per_mol": 4.3, "that_range_as_percent_of_ωB97M-V's_barrier": 14, "by_ωB97M-V_it_runs": "from the separate reactants to the reactants' complex", "its_parts_by_ωB97M-V_kJ_per_mol": {"energy_in_a_vacuum": -26.0, "the_continuum": 10.7, "zero_point_energy": 4.3, "thermal_enthalpy": 3.9, "minus_T_times_entropy": 37.8}, "the_same_rise_by_the_structures'_B3LYP-D4_kJ_per_mol": 34.5}, "rates": [{"celsius": 25, "barrier_by_ωB97M-V_kJ_per_mol": 30.7, "log10_of_the_rate_per_second_with_1_mol_per_L_of_etchant": {"ωB97M-V": 7.4, "PBE0-D3(BJ)": 7.4, "r²SCAN-D4": 7.6, "LC-ωPBE-D3(BJ)": 7.4, "CCSD(T)": 7.1, "ωB97M-V in C-PCM": 6.9}}, {"celsius": 80, "barrier_by_ωB97M-V_kJ_per_mol": 38.3, "log10_of_the_rate_per_second_with_1_mol_per_L_of_etchant": {"ωB97M-V": 7.2, "PBE0-D3(BJ)": 7.2, "r²SCAN-D4": 7.4, "LC-ωPBE-D3(BJ)": 7.2, "CCSD(T)": 7.0, "ωB97M-V in C-PCM": 6.7}}], "ways_into_side_wells": [{"from": "the reactants' complex", "to": "an adduct", "point": "held point 3", "what": "No lower saddle was found for this part, in which Si1–O4 forms. In its place this is the structure relaxed with Si1–O4 held apart, from which DFT falls to the bonded side when it's let go.", "force_left_on_that_bond_eV_per_ang": 0.07, "free_energy_at_25_C_kJ_per_mol": {"ωB97M-V": 46.1, "PBE0-D3(BJ)": 45.0, "r²SCAN-D4": 42.9, "LC-ωPBE-D3(BJ)": 47.8, "CCSD(T)": 50.3, "ωB97M-V in C-PCM": 42.2}, "energy_without_thermal_terms_by_ωB97M-V_kJ_per_mol": -12.1, "centre": "Si1", "centre's_charge": 0.72, "centre's_neighbours": [{"atoms": "Si1–Br2", "group": "Br, which leaves", "length_ang": 2.277, "bond_order": 0.89, "charge": -0.34, "hydrogen_bonds_accepted": 0}, {"atoms": "Si1–O4", "group": "OH₂", "length_ang": 3.368, "bond_order": 0.03, "charge": -0.86, "hydrogen_bonds_accepted": 0, "angle_from_the_leaving_atom": 179}, {"atoms": "Si1–H7", "group": "H", "length_ang": 1.475, "bond_order": 0.94, "charge": -0.14, "angle_from_the_leaving_atom": 106}, {"atoms": "Si1–H8", "group": "H", "length_ang": 1.474, "bond_order": 0.94, "charge": -0.14, "angle_from_the_leaving_atom": 106}, {"atoms": "Si1–H9", "group": "H", "length_ang": 1.475, "bond_order": 0.94, "charge": -0.14, "angle_from_the_leaving_atom": 106}]}], "net_reaction": {"about": "That bond's reaction with the neutral reagent, between separate molecules in the continuum with no explicit water, each at 1 mol/L but for water, which is pure. Against eight measured equilibria, ωB97M-V's net reactions are 28 kJ/mol (109%) too favourable for the four in which HF replaces a borate's OH, and 6 (47%) off on average for the rest. Against the NBS tables (Wagman et al., J. Phys. Chem. Ref. Data 11, Suppl. 2, 1982), ωB97M-V in SMD hydrates a lone HF 14 kJ/mol (43%) too weakly, and a water 4 kJ/mol (16%) too strongly, which by itself makes the side with HF too high.", "smiles": "F + [SiH3]Br >> Br + F[SiH3]", "free_energy_at_25_C_kJ_per_mol": {"ωB97M-V": -27.8, "PBE0-D3(BJ)": -18.2, "r²SCAN-D4": -28.6, "LC-ωPBE-D3(BJ)": -24.2, "CCSD(T)": -26.0, "ωB97M-V in C-PCM": -31.6}, "energy_without_thermal_terms_by_ωB97M-V_kJ_per_mol": -22.7}, "other_saddles_or_held_points": {"about": "These are the structures' own B3LYP-D4 energies, with no thermal terms, above the reactants' complex. None is on the paths above.", "list": [{"between": ["intermediate 1", "an adduct"], "is_a_saddle": true, "energy_kJ_per_mol": 22.5, "changing_bonds_ang": ["Si–F 2.42"]}]}, "starts_in_the_search": 9814, "doubts": ["Some of these results are doubtful; see the notes after them."], "series": ["Si–Br, with H or SiH₃ on the centre, in which what changes is the number of SiH₃ groups on the centre", "SiH₃–Br with each etchant"], "structures_ang": {"the separate cluster": ["Si 0.066 -0.167 0.071", "Br -0.707 1.794 -0.762", "H 0.302 0.038 1.514", "H 1.316 -0.482 -0.648", "H -0.977 -1.184 -0.174"], "the reactants' complex": ["Si 0.148 0.894 -1.766", "Br 0.658 -1.164 -2.574", "F -0.338 -0.631 1.359", "O -0.835 1.854 1.876", "O 2.213 -1.028 1.196", "O -2.034 -2.084 0.067", "H 0.279 1.828 -2.905", "H -1.240 0.843 -1.273", "H 1.123 1.207 -0.705", "H -0.100 2.355 1.495", "H -0.631 0.899 1.661", "H 2.541 -0.356 0.582", "H 1.227 -0.866 1.242", "H -1.646 -2.234 -0.807", "H -1.366 -1.518 0.550"], "held point 1": ["Si 0.195 -0.843 1.596", "Br 0.584 -1.795 3.629", "F -0.358 0.570 -1.307", "O -2.838 0.307 -0.614", "O 1.088 -1.385 -2.201", "O 1.065 2.510 -0.343", "H -0.498 -1.865 0.790", "H -0.645 0.342 1.853", "H 1.518 -0.491 1.048", "H -2.867 0.489 0.337", "H -1.877 0.411 -0.863", "H 0.540 -0.631 -1.843", "H 1.835 -1.458 -1.589", "H 1.735 2.087 0.214", "H 0.524 1.753 -0.707"], "intermediate 1": ["Si -1.257 -1.250 -1.648", "Br -1.809 -3.004 -3.833", "F -0.923 -0.199 -0.337", "O 1.860 1.331 2.273", "O 0.773 2.025 -0.165", "O 0.105 -0.867 2.278", "H -2.635 -0.815 -1.923", "H -1.062 -2.529 -0.948", "H -0.196 -0.792 -2.560", "H 0.735 -0.115 2.356", "H 1.618 2.019 2.912", "H 1.404 1.999 -0.901", "H 1.522 1.658 1.404", "H 0.178 1.265 -0.319", "H -0.313 -0.727 1.411"], "held point 2": ["Si -1.257 -1.250 -1.648", "Br -1.809 -3.004 -3.833", "F -0.923 -0.199 -0.337", "O 1.860 1.331 2.273", "O 0.773 2.025 -0.165", "O 0.105 -0.867 2.278", "H -2.635 -0.815 -1.923", "H -1.062 -2.529 -0.948", "H -0.196 -0.792 -2.560", "H 0.735 -0.115 2.356", "H 1.618 2.019 2.912", "H 1.404 1.999 -0.901", "H 1.522 1.658 1.404", "H 0.178 1.265 -0.319", "H -0.313 -0.727 1.411"], "the products' complex": ["Si 1.630 0.505 -1.636", "Br 0.918 -2.309 -0.204", "F 1.989 1.942 -2.372", "O -1.612 1.127 1.490", "O -2.076 -0.915 -0.307", "O 0.821 -0.039 2.294", "H 2.764 0.281 -0.722", "H 1.551 -0.452 -2.754", "H 0.347 0.766 -0.963", "H -1.834 0.431 0.824", "H -1.447 1.926 0.968", "H -2.727 -1.555 0.019", "H -1.218 -1.402 -0.296", "H 0.909 -0.729 1.603", "H -0.014 0.421 2.056"], "held point 3": ["Si 0.281 1.237 1.757", "Br 1.303 1.515 3.772", "F 0.702 -2.222 -1.140", "O -1.279 0.880 -1.206", "O 1.300 0.093 -2.000", "O -1.602 -1.720 -0.195", "H 0.639 2.416 0.946", "H 0.814 -0.016 1.194", "H -1.166 1.161 2.035", "H -1.515 0.011 -0.811", "H -0.360 0.732 -1.525", "H 1.116 -0.838 -1.650", "H 1.980 0.456 -1.414", "H -0.679 -1.960 -0.533", "H -1.534 -1.745 0.771"]}, "notes_on_the_results": {"doubts": ["The highest point of the climb is the reactants' complex, and no saddle, so the barrier is only a rough one."]}, "run_times": ["search by a learned potential (OrbMol-v2) plus a model of solvation, 4 runs (10 to 15 atoms): 97 to 844 s each on 16 vCPUs (AMD EPYC, Intel Xeon).", "convergence of saddles, with the descents to their ends, by B3LYP-D4 in C-PCM water, in PySCF, 6 runs (15 atoms): 184 to 576 s each on 4 vCPUs (AMD EPYC, Intel Xeon).", "relaxation of the lowest candidates by B3LYP-D4 in C-PCM water, in PySCF, 8 runs (2 to 15 atoms): 12 to 293 s each on 4 vCPUs (AMD EPYC, Intel Xeon).", "vibrations by B3LYP-D4 in C-PCM water, in PySCF, 6 runs (15 atoms): 132 to 212 s each on 16 vCPUs (AMD EPYC, Intel Xeon).", "def2-TZVPD single points in PySCF, in four functionals in SMD water, and in ωB97M-V also in C-PCM and a vacuum, 14 runs (2 to 15 atoms): 11 to 206 s each on 4 vCPUs (AMD EPYC, Intel Xeon).", "relaxed scan of a bond by B3LYP-D4 in C-PCM water, in PySCF (15 atoms): 78 s on 4 vCPUs (AMD EPYC).", "search by a learned potential (OrbMol-v2) plus a model of solvation, 4 runs (2 to 5 atoms): 11 to 18 s each on 4 vCPUs (AMD EPYC, Intel Xeon).", "vibrations by B3LYP-D4 in C-PCM water, in PySCF, 5 runs (2 to 10 atoms): 7 to 75 s each on 4 vCPUs (AMD EPYC, Intel Xeon)."]}